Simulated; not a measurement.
{"formula": "ScAgIn", "space_group": "P6_3/mmc", "property": "Bader charges", "method": {"name": "r²SCAN, with Bader's analysis of the density", "program": "our DFT code", "known_error": "In our tests on over 100 crystals, our DFT code's and VASP's mean charges of an element differed by 0.01 e in the median, and by about 0.3 e at most, in perchlorates, where our DFT code's match a calculation with all the electrons."}, "notes": ["A Bader charge is not an oxidation state: in a salt it's usually smaller, and in an alloy it also counts how the atoms share the space.", "Our own script averages the atoms' charges, and gives any maximum of the density on a bond between two like atoms of a non-metal or metalloid to those atoms.", "Electrons between the atoms, as in an electride, count as an atom's unless the density has a maximum there."], "caution": "The crystal's structure or ground state is in some doubt; see the notes after the results.", "structure": {"cell": {"a": 4.742, "c": 6.37}, "sites": [["Sc", "2a", 0, 0, 0], ["Ag", "2c", "1/3", "2/3", 0.25], ["In", "2d", "1/3", "2/3", 0.75]], "relaxed_in": "r²SCAN", "starting_structure": "a calculated one, made by putting other elements into a structure from the Materials Project or the Crystallography Open Database and relaxing it with the learned potential PET-OMat"}, "values": {"mean_charges_e": {"Sc": 1.44, "Ag": -0.98, "In": -0.46}, "mean_basin_volumes_Å3": {"Sc": 13.1, "Ag": 24.2, "In": 24.8}}, "ground_state": {"method": "r²SCAN", "program": "our DFT code", "energy_above_hull_meV_per_atom": 24, "magnetic_order": "ferromagnetic"}, "notes_on_the_results": {"notes": ["The remaining notes are on the crystal's structure and ground state.", "Another structure of this formula, one from OQMD in space group P-62m, lies 15 meV per atom below the crystal.", "DFT often gives a metal weak moments that the real one lacks, so this one's may not be real."]}, "run_times": {"this_property": ["Our DFT code, r²SCAN single point with Bader charges (6 atoms, 864 k-points, spin-polarised): 37 s on 4 vCPUs (AMD EPYC)."]}}